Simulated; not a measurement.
{"formula": "Ni3Sn4", "space_group": "C2/m", "property": "phonon spectrum", "method": {"name": "harmonic phonons by finite displacements in r²SCAN", "program": "The DFT code for the forces and phonopy 4.13 for the interpolation, with our own scripts for the force constants and sums", "known_error": "In our tests on crystals that r²SCAN makes metals without moments, the entropy at 298 K was typically 2% from the measured one and at worst 13% too low (13 crystals), the highest optical frequency at Γ, without any longitudinal shift, typically 4% and at worst 14% (14), and the zone's boundary wasn't tested."}, "notes": ["The force constants are from frozen waves at 6 distinct wavevectors, on a superlattice that is at least 8 Å across.", "The electrons are smeared by 0.15 eV, which weakens any anomaly that comes from the Fermi surface.", "On a superlattice under 10 Å across the displacements may be off by 5% or more, since it has few of the long waves on which they rest.", "The sums over the modes are given whether or not the crystal survives to each temperature, and leave out anharmonicity, thermal expansion and the electrons' part.", "The k-points can move a metal's low modes far: in our tests a denser mesh raised one by half in one metal, and made a large imaginary one real in another.", "An instability that the Fermi surface causes between the calculated wavevectors could be missed, as could a weak one to a uniform strain.", "The Debye temperature is that of a Debye spectrum with the same mean frequency, and can lie far from the usual one, which rests on the sound waves.", "The dispersion's lines are in the reciprocal axes of the conventional cell, and run from Γ up to the wave that doubles the primitive cell. A point with * is interpolated, which is least sure for the lowest branches, and can make a real mode imaginary. On a superlattice under 10 Å across, a low mode with * can be off by half or more, as one was in our test of HfVGe.", "Wavevectors q are in the reciprocal axes of the conventional cell.", "The values leave out spin–orbit coupling.", "The remaining notes are on the crystal's structure and ground state.", "r²SCAN puts grey tin, the reference for Sn, about 0.1 eV per atom too far below white tin, the metal (against the real difference in Mehl et al., arXiv:2010.07168). So a metal's formation energy can be about 0.1 eV too high for each Sn atom, as our fit to measured intermetallics also finds, with a wide scatter. That changes its energy above the hull only where elemental Sn is a competing phase."], "values": {"has_imaginary_modes": false, "highest_frequency_cm-1": 244, "optical_frequencies_at_gamma_cm-1": [97, 102, 108, 111, 111, 118, 125, 141, 153, 155, 165, 165, 186, 194, 205, 212, 212, 242], "frequencies_at_zone_boundary_cm-1": {"q = (1, 0, 0)": [58, 66, 68, 77, 103, 105, 115, 119, 119, 122, 132, 148, 152, 169, 177, 186, 191, 207, 210, 219, 241], "q = (1, 0, 1/2)": [65, 73, 81, 84, 93, 105, 114, 121, 127, 133, 146, 150, 159, 167, 172, 179, 181, 194, 205, 211, 238], "q = (0, 0, 1/2)": [68, 71, 75, 81, 82, 84, 116, 127, 135, 136, 141, 148, 155, 171, 174, 176, 185, 190, 194, 217, 239], "q = (1/2, 1/2, 1/2)": [70, 76, 84, 97, 104, 106, 116, 117, 120, 130, 137, 142, 150, 160, 162, 180, 201, 205, 211, 213, 236], "q = (1/2, 1/2, 0)": [77, 81, 86, 97, 99, 105, 113, 113, 129, 135, 139, 142, 147, 160, 178, 186, 201, 205, 209, 222, 244]}, "dispersion_cm-1": {"(ζ, 0, 0)": {"ζ = 0": [0, 0, 0, 97, 102, 108, 111, 111, 118, 125, 141, 153, 155, 165, 165, 186, 194, 205, 212, 212, 242], "ζ = 1/4*": [18, 18, 31, 94, 99, 109, 112, 113, 118, 125, 141, 153, 155, 162, 167, 186, 196, 202, 212, 214, 242], "ζ = 1/2*": [35, 36, 61, 88, 92, 107, 113, 117, 118, 127, 142, 147, 158, 161, 171, 186, 198, 200, 212, 216, 242], "ζ = 3/4*": [50, 52, 77, 83, 90, 105, 114, 119, 119, 128, 135, 146, 154, 166, 176, 186, 193, 204, 211, 218, 241], "ζ = 1": [58, 66, 68, 77, 103, 105, 115, 119, 119, 122, 132, 148, 152, 169, 177, 186, 191, 207, 210, 219, 241]}, "(0, ζ, 0)": {"ζ = 0": [0, 0, 0, 97, 102, 108, 111, 111, 118, 125, 141, 153, 155, 165, 165, 186, 194, 205, 212, 212, 242], "ζ = 1/4*": [48, 58, 83, 93, 98, 102, 112, 115, 123, 126, 133, 147, 155, 161, 169, 189, 195, 207, 211, 217, 244], "ζ = 1/2*": [75, 78, 87, 98, 102, 106, 112, 112, 128, 131, 142, 143, 145, 162, 179, 184, 201, 205, 209, 222, 244], "ζ = 3/4*": [62, 64, 79, 91, 107, 108, 111, 124, 125, 130, 134, 144, 146, 168, 168, 193, 198, 204, 208, 221, 242], "ζ = 1": [58, 66, 68, 77, 103, 105, 115, 119, 119, 122, 132, 148, 152, 169, 177, 186, 191, 207, 210, 219, 241]}, "(0, 0, ζ)": {"ζ = 0": [0, 0, 0, 97, 102, 108, 111, 111, 118, 125, 141, 153, 155, 165, 165, 186, 194, 205, 212, 212, 242], "ζ = 1/8*": [20, 22, 38, 94, 97, 104, 109, 114, 122, 126, 141, 155, 156, 163, 166, 187, 194, 202, 209, 213, 242], "ζ = 1/4*": [39, 43, 72, 90, 90, 95, 103, 120, 128, 129, 141, 155, 160, 161, 167, 188, 191, 196, 201, 215, 241], "ζ = 3/8*": [55, 62, 80, 84, 85, 92, 105, 126, 130, 134, 141, 153, 157, 169, 169, 183, 189, 190, 195, 217, 239], "ζ = 1/2": [68, 71, 75, 81, 82, 84, 116, 127, 135, 136, 141, 148, 155, 171, 174, 176, 185, 190, 194, 217, 239]}}, "density_of_states": {"bin_width_cm-1": 20, "percent_of_modes": [0, 1, 2, 8, 12, 14, 14, 12, 10, 9, 13, 3, 2]}, "mean_frequency_cm-1": 143, "mean_frequency_by_element_cm-1": {"Ni": 170, "Sn": 123}, "debye_temperature_of_the_mean_frequency_K": 274, "widest_gap_cm-1": 14, "branch_groups": [{"branches": 20, "range_cm-1": [0, 222], "kinetic_energy_percent": {"Sn": 59, "Ni": 41}}, {"branches": 1, "range_cm-1": [236, 244], "kinetic_energy_percent": {"Ni": 73, "Sn": 27}}], "zero_point_energy_meV_per_atom": 26.6, "vibrational_free_energy_meV_per_atom": {"50 K": 26, "100 K": 22, "200 K": 0, "298 K": -32, "600 K": -176, "1000 K": -427}, "vibrational_entropy_J_per_K_mol_atoms": {"50 K": 3.8, "100 K": 13.0, "200 K": 27.2, "298 K": 36.5, "600 K": 53.6, "1000 K": 66.2}, "isochoric_heat_capacity_J_per_K_mol_atoms": {"50 K": 8.5, "100 K": 17.6, "200 K": 22.7, "298 K": 23.9, "600 K": 24.7, "1000 K": 24.8}, "isochoric_specific_heat_at_298_K_J_per_g_K": 0.257, "mean_on_site_force_constant_N_per_m": {"Ni": 107, "Sn": 119}, "rms_displacement_along_one_axis_at_298_K_Å": {"Ni": 0.083, "Sn": 0.08}, "rms_displacement_along_one_axis_at_0_K_Å": {"Ni": 0.044, "Sn": 0.036}, "rms_displacement_by_axis_at_298_K_Å": {"Ni": {"a": 0.086, "b": 0.081, "c": 0.081}, "Sn": {"a": 0.079, "b": 0.082, "c": 0.078}}}, "measured": ["The measured heat capacity is 25.29 J/(K·mol of atoms), at room temperature (quoted by Siewert et al., NIST's database for solder properties, 2002).", "A measured heat capacity is at constant pressure, and so tends to lie above one at constant volume. It also includes any share of the spins and of the conduction electrons.", "Measured: heat capacity 177 J/(mol K) (298 K).", "Measured: standard entropy 257.9 J/(mol K) (δ, 298 K)."], "structure": {"cell": {"a": 12.183, "b": 4.059, "c": 5.2, "beta": 105.06}, "sites": [["Ni", "2a", 0, 0, 0], ["Ni", "4i", 0.2154, 0, 0.3364], ["Sn", "4i", 0.1722, 0, 0.8128], ["Sn", "4i", 0.4274, 0, 0.6864]], "relaxed_in": "r²SCAN", "starting_structure": "a measured one from the Crystallography Open Database"}, "ground_state": {"method": "r²SCAN", "program": "dft", "energy_above_hull_meV_per_atom": 7, "magnetic_order": "none"}, "notes_on_the_results": {"notes": ["The zone's boundary is listed only where a wave doubles the cell. The softest mode there has 79% of its kinetic energy on Sn and 21% on Ni, and moves the atoms mostly along b. Sn moves furthest."]}, "run_times": {"this_property": ["r²SCAN single point, 65 runs: from 17 s (7 atoms, 768 k-points) to 3.0 min (14 atoms, 384 k-points) on 16 vCPUs, summing to 83 min.", "phonopy, phonon spectrum and thermal properties from given force constants (7 atoms): 2 s on 4 vCPUs (AMD EPYC).", "phonopy, phonon density of states from given force constants (7 atoms): 1 s on 4 vCPUs (AMD EPYC).", "phonopy, phonon dispersion from given force constants (7 atoms): 1 s on 4 vCPUs (AMD EPYC).", "Together these used 22 vCPU-hours."]}}